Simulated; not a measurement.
{"formula": "Mn2Ge", "space_group": "P6_3/mmc", "property": "dilute substitutional solute", "of": {"solute": "Ti"}, "method": {"name": "r²SCAN supercell, relaxed in a fixed cell and corrected for its strain", "program": "dft", "known_error": "In pure non-magnetic metals, plain r²SCAN missed 22 measured heats of solution by 0.13 eV on average and up to 0.5, 32 changes of volume by 0.6 Å³ and up to 3.8, with transition metals' the worst, and 18 bindings with a vacancy by 0.07 eV and up to 0.2, and all three heats at saturation were 0.3 to 0.7 eV too high; no compound was checked; no magnet was checked in this functional."}, "notes": ["One atom of Ti took the place of one of Mn or Ge in an antiferromagnetic supercell of 72 atoms that repeats every 10.2 Å, and the atoms were relaxed in the fixed cell. Each of five unlike sites was calculated.", "An element's sites are numbered in the order in which the structure lists them.", "The remaining notes are on the crystal's structure and ground state.", "A real form can lie above another if it is made at high pressure or temperature. DFT can also misrank two forms, as r²SCAN puts rutile above anatase, and hcp Co above bcc.", "A non-collinear magnetic order, of which none was calculated, may be lower.", "r²SCAN can give a metal moments that are too large, or that the real one lacks, and can choose the wrong order.", "r²SCAN's large moments on Mn made several metals' volumes over 5% too large in our tests."], "caution": "The crystal's structure or ground state is in some doubt; see the notes after the results.", "structure": {"cell": {"a": 4.326, "c": 5.338}, "sites": [["Mn", "2a", 0, 0, 0], ["Mn", "2c", "1/3", "2/3", 0.25], ["Ge", "2d", "1/3", "2/3", 0.75]], "relaxed_in": "r²SCAN", "starting_structure": "a calculated one from the Materials Project"}, "values": {"replaces": "Mn", "site": ["Mn", "2a", 0, 0, 0], "heat_of_solution_from_its_element_eV": -0.89, "chemical_potential_of_the_replaced_atom_for_that_heat_from_its_element_eV": -0.09, "heat_of_solution_at_saturation_eV": 0.4, "change_of_volume_Å3_per_solute_atom": 0.8, "solute_moment_μB": 0.6}, "ground_state": {"method": "r²SCAN", "program": "dft", "energy_above_hull_meV_per_atom": 29, "magnetic_order": "antiferromagnetic"}, "notes_on_the_results": {"notes": ["Its heat of solution on Mn1 is −0.89 eV, counted from ω-Ti (space group P6/mmm, lower in r²SCAN than its usual form), so dissolving it gives off heat. By these energies the host lies above a mixture of other phases, and so can't grow in equilibrium. The conditions that those would set stand in for its growth, with a chemical potential, counted from the element at 0 K, of −0.09 eV for Mn. The heat would be −0.42 eV on Mn2, −0.38 eV on Mn2, 0.19 eV on Ge and 0.41 eV on Ge. At saturation the heat on Mn1 is 0.40 eV, with chemical potentials, counted from the elements at 0 K, of −1.29 eV for Ti and −0.09 eV for Mn, in equilibrium with solid Mn₅Ge₃ from the Materials Project, solid Mn₅Ge₂ from the Materials Project and solid TiMnGe from the Materials Project. The higher the heat at saturation, the less dissolves. The host lies 29 meV per atom above its competing phases of other formulas, and is taken as level with them for the chemical potentials, which is a convention: setting them by the host and some of those phases could move a heat by many times that much.", "With the Ti on Mn1, relaxing moves the nearest atoms: 8 Mn by between 0.03 Å inwards and 0.07 Å outwards; 6 Ge by 0.02 Å inwards on average. The Ti stays on the site, and as nearest neighbours has 8 Mn at 2.60 to 2.92 Å and 6 Ge at 2.79 to 2.86 Å. By the cell's stress and the host's bulk modulus, each atom of Ti would swell the crystal by 0.8 Å³, or 6% of a mean atom's volume. The Ti has a moment of 0.61 μB. A real solute's may fluctuate or be screened, which this calculation can't show, and its size and heat depend on it. The cell has a net moment of 4.46 μB, along the solute's.", "On Mn2 the Ti would change the volume by +4.2 Å³, has next to no moment, and has 5 Ge at 2.55 to 2.68 Å and 6 Mn at 2.86 to 2.89 Å. On Mn2 it would change the volume by +3.2 Å³, has a moment of 0.46 μB, and has 5 Ge at 2.55 to 2.68 Å and 6 Mn at 2.83 to 2.89 Å. On Ge it would change the volume by +0.3 Å³, has a moment of 0.72 μB, and has 11 Mn at 2.52 to 3.10 Å and 1 Ge at 3.08 Å. On Ge it would change the volume by −0.2 Å³, ends 0.53 Å off the site, has a moment of 1.08 μB, and has 10 Mn at 2.57 to 3.08 Å and 2 Ge at 3.04 to 3.07 Å.", "No site between the atoms was calculated. Each cell was relaxed again after the Ti had been pushed 0.3 Å off its place, so that no symmetry could hold it. That lowered the cell's energy by 0.04 eV for the lone Ti on Ge and 0.10 eV for the lone Ti on Ge, and the results above are for those forms. A lower form may still have been missed. Zero-point motion and the entropy of vibrations are left out.", "The remaining notes are on the crystal's structure and ground state.", "Another structure of this formula, one built by analogy with a form of Ni₂Ge, in space group Pnma, lies 15 meV per atom below the crystal.", "In its magnetic order, a distortion strains the crystal by up to 0.6% and shifts atoms by up to 0.03 Å, which is averaged out in the structure that is given."]}, "run_times": {"this_property": ["Choice of a supercell: 2 s on 16 vCPUs (AMD EPYC).", "r²SCAN single point (12 atoms, 1,080 k-points, spin-polarised): 52 s on 16 vCPUs (AMD EPYC).", "r²SCAN single point, 20 runs (spin-polarised): from 46 s (12 atoms, 1,080 k-points) to 9.1 min (72 atoms, 180 k-points) on 16 vCPUs (AMD EPYC), summing to 62 min.", "r²SCAN single point, 3 runs (72 atoms, 180 k-points, spin-polarised): 12 to 13 min each on 32 vCPUs (Intel Xeon), summing to 37 min.", "r²SCAN relaxation in a fixed cell, 17 runs (72 atoms, 18 k-points, spin-polarised): from 1.7 min (4 steps) to 7.0 min (9 steps) on 16 vCPUs (AMD EPYC), summing to 61 min.", "Together these used 53 vCPU-hours.", "Its runs, timed or not, include those on the perfect crystal, but not any shared ones behind its elements' energies and its competing phases."]}}